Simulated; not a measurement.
{"material": "amorphous SiO₂/largely crystalline HfO₂ with an oxide layer of 75% Al and 25% Te", "family": "dipole layers between amorphous silica and largely crystalline hafnia", "design": {"dopant": "Al", "codopant": "Te", "share": 25}, "added_cations_1e14_per_cm2": {"Al": 5.44, "Te": 1.81}, "method": "Learned potentials made this structure. NEP89 quenched the two films, and PET-MAD relaxed them, and then, with every mass set to 25 u, melted the middle of the stack at 5000 K, held it at 3200 K for 4.5 ps, cooled it to 1400 K in 9 ps and then to 100 K, and relaxed it. r²SCAN at 500 eV (PAW, Γ point, dipole correction) then relaxed it for up to 12 steps, towards 0.12 eV/Å. Atoms tagged 0 stayed where the potentials put them, and those tagged 2 moved as one body. The undoped stacks' and crystalline oxides' values were calculated beforehand in the DFT code, with the same PAW files. A threshold shift is the vacuum step of a blank, which is the same stack with a layer of HfO₂, less this stack's.", "check_against_measurements": "This method missed its check: for six elements, differences between mean shifts were 0.32 V off, where 0.25 was allowed and predicting no change gives 0.44. That supports a large change's direction, and not its size. The other quantities are unchecked. Measured with Al alone, in other stacks: +40 mV for each 10¹⁴/cm² (Suarez-Segovia et al., IEEE Electron Device Letters), and +0.12 V for 0.56 nm of its oxide (Zheng et al., IEEE Transactions on Electron Devices, 2022). No measured shift was compared for Te.", "limits": "There is no silicon channel, gate metal or fixed charge, and the layer was put at the interface by hand. The potentials have no explicit long-range electrostatics. PET-MAD's energies favour large dipoles more than r²SCAN's do, so it probably exaggerates differences between layers. The slab's free faces can set its gap. The melt's height is fixed by an assumed volume for each oxide, which the added thickness mostly repeats.", "note": "This is one small glass. Its step scatters from glass to glass by 0.6 to 1.2 V, depending on the layer, so only the mean of many is a prediction. A state's shares are as the DFT code divides it among the atoms, and another division would give other shares.", "zero_of_the_shifts": "The blank only adds HfO₂ to HfO₂, which should shift nothing, yet its vacuum step lies 0.26 ± 0.05 V from that of the stack with no layer, for an unknown cause. So the zero of these shifts is unsure by about that much, and those from the blank were mostly more negative than the measured ones. This layer's mean shift is negative from the blank and positive from the stack with no layer, so the calculation doesn't show which way it moves a threshold.", "threshold_shift_of_all_cells_V": {"mean": -0.056, "standard_error": 0.079, "cells": 127, "mean_from_the_stack_with_no_layer": 0.21}, "r2SCAN": {"vacuum_step_hafnia_less_silica_eV": -1.9, "slab_gap_eV": 3.435, "highest_filled_state_shares": {"O": 0.94, "Si": 0.01, "Hf": 0.0, "Al": 0.04, "Te": 0.0}, "lowest_empty_state_shares": {"O": 0.4, "Si": 0.0, "Hf": 0.6, "Al": 0.0, "Te": 0.0}, "threshold_shift_V": 0.381, "largest_force_left_eV_per_angstrom": 0.103, "dopants": {"Al": {"effective_coordination_number": 4.28, "oxygen_bond_angstrom": 1.814, "share_of_its_oxygens_on_Si": 0.27, "share_of_its_oxygens_on_Hf": 0.5}, "Te": {"effective_coordination_number": 2.98, "oxygen_bond_angstrom": 1.877, "share_of_its_oxygens_on_Si": 0.17, "share_of_its_oxygens_on_Hf": 0.33}}, "Si_O_Si_bridges": 44, "oxygens_on_one_Si": 8, "O_O_bonds": 0}, "structure_from_the_learned_potentials": {"cell_angstrom": [10.5, 10.5, 29.0], "elements": "O Si O Si O O O Si O O Si Si O O Si Si O Si O Si O O O O O O Si O O Si Si O Si O O O O O O O O O Si O Si Si Si Si O O O O O O O O Si Si O O O O Si Si O O Si O O O O Si O O Hf O Hf O O O O O O O Hf Hf O Hf O O O O O O O O O O O Hf O Hf O O O Hf Hf O Hf O Hf O O O O Hf O O O O O Hf Hf Hf O Hf O Hf O O O O O Hf Hf O Hf Hf Hf O Hf O Hf O Al Al O O Al O Al Al O Al O O O O O O O O Te O Te", "tags": "100110101110011100010110001110011100100000011001011110001000101100111110121121111111111222122111222222212111222122212121222111112221211222211122111111111111111111111", "positions_angstrom": [[6.171, 1.167, 12.216], [8.084, 5.656, 6.6], [2.458, 1.23, 7.796], [0.603, 1.678, 12.016], [4.051, 6.045, 9.893], [4.621, 7.228, 5.505], [2.504, 3.148, 9.813], [8.967, 0.831, 7.184], [3.93, 7.245, 12.244], [5.482, 8.162, 10.401], [2.938, 3.435, 11.338], [7.81, 8.662, 6.801], [7.625, 8.585, 8.434], [8.488, 7.141, 10.478], [3.13, 6.377, 11.179], [6.497, 9.091, 9.553], [8.011, 5.58, 8.228], [2.859, 3.557, 5.767], [8.404, 7.239, 6.273], [8.659, 8.55, 11.268], [5.014, 1.647, 7.243], [10.125, 2.793, 18.351], [9.754, 2.638, 12.041], [6.356, 9.006, 6.169], [0.539, 3.223, 7.964], [4.599, 8.04, 7.968], [5.914, 2.434, 11.267], [9.235, 4.672, 10.474], [5.304, 4.839, 13.753], [5.016, 5.669, 5.919], [3.93, 6.607, 8.394], [7.447, 9.533, 10.827], [1.226, 7.399, 9.187], [2.665, 4.973, 11.812], [9.648, 1.973, 6.235], [4.716, 5.544, 7.497], [0.814, 0.982, 10.519], [10.43, 6.488, 8.952], [6.643, 5.344, 5.835], [5.637, 10.237, 8.758], [2.336, 6.854, 8.152], [2.965, 3.714, 7.378], [6.07, 1.26, 8.39], [7.197, 3.362, 11.408], [5.41, 7.91, 12.038], [10.417, 3.417, 6.446], [4.815, 8.59, 6.439], [6.065, 10.484, 16.278], [9.85, 0.458, 8.479], [9.916, 9.432, 10.84], [3.937, 0.902, 13.481], [1.91, 2.636, 12.26], [1.787, 7.159, 10.703], [3.967, 4.629, 5.172], [7.546, 1.38, 7.742], [0.984, 8.976, 9.044], [5.402, 0.304, 13.358], [3.644, 0.997, 6.654], [3.87, 9.921, 6.224], [9.304, 4.615, 6.215], [4.489, 3.127, 11.583], [1.226, 3.705, 5.463], [8.996, 5.945, 9.504], [8.673, 3.865, 11.799], [8.76, 9.914, 6.396], [3.258, 1.998, 5.407], [0.167, 10.247, 9.677], [5.381, 9.265, 12.889], [5.864, 2.142, 9.682], [8.375, 4.862, 13.038], [0.832, 0.629, 13.204], [2.073, 2.758, 8.331], [1.226, 8.027, 16.497], [3.166, 9.061, 22.006], [8.195, 3.887, 18.74], [4.919, 1.002, 16.75], [1.414, 7.946, 22.292], [10.235, 10.221, 18.117], [1.433, 10.428, 19.934], [1.502, 2.424, 20.132], [10.005, 6.232, 14.677], [8.367, 2.443, 20.192], [4.967, 7.343, 20.105], [1.147, 5.178, 19.687], [3.146, 1.049, 19.693], [2.986, 6.328, 19.781], [3.438, 4.629, 18.931], [10.164, 0.033, 23.395], [8.413, 4.131, 23.821], [4.912, 4.13, 23.828], [1.438, 7.707, 20.185], [8.416, 1.325, 23.77], [1.416, 9.385, 23.818], [6.784, 2.526, 18.127], [3.05, 2.262, 18.027], [8.336, 5.178, 20.271], [10.163, 9.061, 22.005], [8.412, 9.383, 23.82], [4.913, 6.574, 23.771], [3.165, 5.281, 23.397], [10.161, 1.284, 21.81], [3.166, 0.03, 23.397], [1.411, 6.575, 23.763], [6.278, 4.943, 18.901], [1.41, 1.326, 23.767], [10.202, 1.16, 19.65], [9.954, 6.271, 19.804], [7.115, 10.424, 17.591], [6.664, 0.031, 23.397], [3.166, 3.811, 22.006], [8.412, 2.695, 22.295], [8.292, 7.714, 20.12], [6.66, 3.812, 22.007], [3.166, 1.284, 21.815], [4.914, 9.382, 23.824], [10.297, 6.575, 16.576], [6.658, 6.535, 21.815], [2.785, 9.888, 15.295], [6.661, 9.062, 22.005], [1.175, 5.097, 16.889], [10.163, 6.533, 21.81], [8.412, 7.946, 22.294], [6.662, 5.28, 23.399], [1.392, 8.948, 18.453], [3.057, 10.155, 18.002], [8.56, 9.009, 18.385], [4.91, 2.354, 20.05], [4.857, 8.681, 18.432], [1.416, 4.133, 23.82], [3.165, 6.534, 21.813], [4.917, 1.325, 23.773], [6.377, 0.305, 14.726], [8.415, 6.572, 23.764], [1.497, 3.73, 18.26], [4.954, 3.546, 18.161], [10.165, 3.809, 22.005], [4.914, 7.944, 22.296], [1.415, 2.695, 22.293], [10.165, 5.281, 23.394], [9.222, 5.425, 17.924], [6.702, 1.086, 19.602], [8.574, 8.117, 16.542], [4.913, 2.694, 22.297], [6.662, 1.286, 21.813], [3.162, 0.824, 16.574], [6.78, 6.46, 19.868], [5.058, 10.266, 19.653], [3.166, 7.637, 18.282], [6.898, 5.693, 13.697], [9.052, 8.172, 12.831], [2.316, 0.782, 14.165], [6.922, 7.535, 16.383], [6.962, 6.232, 15.338], [2.37, 8.187, 15.138], [1.387, 7.934, 13.661], [4.612, 4.36, 16.404], [10.212, 7.7, 18.419], [5.585, 8.872, 16.389], [2.24, 1.862, 15.545], [8.388, 10.482, 19.853], [6.565, 6.949, 12.524], [6.637, 7.573, 18.233], [3.777, 4.987, 14.812], [3.58, 6.846, 15.21], [10.492, 6.877, 13.013]]}, "structure_after_r2SCAN": {"cell_angstrom": [10.5, 10.5, 29.0], "elements": "O Si O Si O O O Si O O Si Si O O Si Si O Si O Si O O O O O O Si O O Si Si O Si O O O O O O O O O Si O Si Si Si Si O O O O O O O O Si Si O O O O Si Si O O Si O O O O Si O O Hf O Hf O O O O O O O Hf Hf O Hf O O O O O O O O O O O Hf O Hf O O O Hf Hf O Hf O Hf O O O O Hf O O O O O Hf Hf Hf O Hf O Hf O O O O O Hf Hf O Hf Hf Hf O Hf O Hf O Al Al O O Al O Al Al O Al O O O O O O O O Te O Te", "tags": "100110101110011100010110001110011100100000011001011110001000101100111110121121111111111222122111222222212111222122212121222111112221211222211122111111111111111111111", "positions_angstrom": [[6.081, 1.174, 12.282], [8.084, 5.656, 6.6], [2.458, 1.23, 7.796], [0.542, 1.665, 12.019], [4.037, 6.028, 9.891], [4.621, 7.228, 5.505], [2.477, 3.129, 9.819], [8.967, 0.831, 7.184], [3.913, 7.2, 12.248], [5.479, 8.14, 10.398], [2.885, 3.417, 11.346], [7.81, 8.662, 6.801], [7.625, 8.585, 8.434], [8.466, 7.119, 10.485], [3.105, 6.354, 11.171], [6.488, 9.084, 9.55], [8.011, 5.58, 8.228], [2.859, 3.557, 5.767], [8.404, 7.239, 6.273], [8.636, 8.534, 11.264], [5.014, 1.647, 7.243], [9.924, 2.664, 18.392], [9.692, 2.622, 12.044], [6.356, 9.006, 6.169], [0.539, 3.223, 7.964], [4.599, 8.04, 7.968], [5.861, 2.415, 11.286], [9.196, 4.651, 10.467], [5.22, 4.819, 13.767], [5.016, 5.669, 5.919], [3.93, 6.607, 8.394], [7.424, 9.525, 10.838], [1.225, 7.4, 9.186], [2.62, 4.959, 11.806], [9.648, 1.973, 6.235], [4.716, 5.544, 7.497], [0.779, 0.968, 10.532], [10.43, 6.488, 8.952], [6.643, 5.344, 5.835], [5.637, 10.237, 8.758], [2.336, 6.854, 8.152], [2.965, 3.714, 7.378], [6.07, 1.26, 8.39], [7.138, 3.35, 11.442], [5.374, 7.897, 12.032], [10.417, 3.417, 6.446], [4.815, 8.59, 6.439], [5.88, 10.374, 16.313], [9.85, 0.458, 8.479], [9.891, 9.401, 10.816], [3.818, 0.85, 13.529], [1.841, 2.631, 12.264], [1.774, 7.156, 10.704], [3.967, 4.629, 5.172], [7.546, 1.38, 7.742], [0.984, 8.976, 9.044], [5.291, 0.279, 13.384], [3.644, 0.997, 6.654], [3.87, 9.921, 6.224], [9.304, 4.615, 6.215], [4.433, 3.103, 11.587], [1.226, 3.705, 5.463], [8.993, 5.938, 9.503], [8.622, 3.855, 11.791], [8.76, 9.914, 6.396], [3.258, 1.998, 5.407], [0.152, 10.234, 9.676], [5.288, 9.263, 12.855], [5.858, 2.112, 9.704], [8.32, 4.868, 13.021], [0.745, 0.601, 13.196], [2.073, 2.758, 8.331], [1.051, 7.907, 16.52], [2.955, 8.892, 22.029], [7.996, 3.755, 18.761], [4.724, 0.872, 16.805], [1.203, 7.778, 22.314], [10.032, 10.093, 18.159], [1.233, 10.285, 19.969], [1.299, 2.281, 20.155], [9.869, 6.218, 14.678], [8.154, 2.298, 20.212], [4.769, 7.206, 20.126], [0.946, 5.043, 19.704], [2.94, 0.919, 19.717], [2.779, 6.186, 19.797], [3.235, 4.5, 18.924], [9.954, -0.135, 23.417], [8.202, 3.962, 23.843], [4.701, 3.962, 23.851], [1.232, 7.558, 20.21], [8.205, 1.157, 23.792], [1.205, 9.216, 23.841], [6.584, 2.401, 18.149], [2.85, 2.132, 18.052], [8.144, 5.02, 20.302], [9.953, 8.892, 22.028], [8.202, 9.214, 23.843], [4.703, 6.405, 23.794], [2.955, 5.112, 23.419], [9.95, 1.115, 21.832], [2.955, -0.138, 23.42], [1.2, 6.406, 23.786], [6.063, 4.801, 18.945], [1.199, 1.158, 23.79], [9.995, 1.023, 19.672], [9.752, 6.122, 19.816], [6.919, 10.307, 17.63], [6.453, -0.137, 23.419], [2.956, 3.642, 22.028], [8.202, 2.527, 22.317], [8.077, 7.556, 20.14], [6.449, 3.643, 22.03], [2.955, 1.116, 21.837], [4.704, 9.213, 23.846], [10.102, 6.466, 16.593], [6.448, 6.366, 21.837], [2.634, 9.781, 15.323], [6.451, 8.894, 22.027], [0.956, 4.98, 16.919], [9.953, 6.365, 21.833], [8.202, 7.778, 22.317], [6.452, 5.111, 23.421], [1.193, 8.816, 18.489], [2.853, 10.03, 18.033], [8.366, 8.879, 18.423], [4.702, 2.211, 20.067], [4.659, 8.548, 18.451], [1.206, 3.964, 23.843], [2.954, 6.366, 21.836], [4.707, 1.156, 23.796], [6.224, 0.23, 14.779], [8.204, 6.404, 23.787], [1.293, 3.605, 18.274], [4.754, 3.412, 18.162], [9.954, 3.64, 22.028], [4.703, 7.775, 22.318], [1.205, 2.527, 22.316], [9.954, 5.112, 23.416], [9.005, 5.308, 17.941], [6.499, 0.951, 19.618], [8.381, 8.03, 16.575], [4.702, 2.525, 22.32], [6.452, 1.117, 21.836], [2.966, 0.694, 16.611], [6.57, 6.311, 19.888], [4.86, 10.119, 19.681], [2.969, 7.507, 18.314], [6.827, 5.664, 13.699], [9.045, 8.156, 12.824], [2.194, 0.693, 14.193], [6.74, 7.424, 16.408], [6.867, 6.125, 15.365], [2.23, 8.077, 15.184], [1.317, 7.802, 13.678], [4.473, 4.262, 16.399], [10.016, 7.574, 18.447], [5.407, 8.76, 16.409], [2.076, 1.751, 15.58], [8.176, 10.34, 19.889], [6.533, 6.964, 12.569], [6.43, 7.427, 18.246], [3.686, 4.923, 14.805], [3.472, 6.754, 15.284], [10.399, 6.802, 13.015]]}, "run_times": ["melt and quench of 2 cells with the learned potential PET-MAD, 64 runs (165 atoms): 1,908 to 4,987 s each on 4 vCPUs (AMD EPYC, Intel Xeon).", "r²SCAN relaxation, 128 runs (165 atoms): 108 to 736 s each on 16 vCPUs (AMD EPYC, Intel Xeon).", "HSE06 single point, 4 runs (165 atoms): 373 to 729 s each on 16 vCPUs (AMD EPYC, Intel Xeon)."]}